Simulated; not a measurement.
{"material": "CaAl₂ on ZnO(0001)", "family": "contacts to zinc oxide and gallium oxide", "design": {"semiconductor": "ZnO", "face": "(0001)", "contact": "CaAl2"}, "name": "CaAl₂ on ZnO(0001)", "semiconductor": "ZnO", "semiconductor_face": "(0001)", "contact": "CaAl2", "contact_structure": "relaxed from COD 1010450", "contact_space_group": "Fd-3m", "spin": "none, so any magnetic order is left out", "terminating_element": null, "segregated_element": null, "method": "Periodic cells of alternating semiconductor and contact, each with two interfaces and its own orientation of the contact, which takes the strain. The learned potential PET-MAD chose each cell's endings and arrangement. Our DFT code then relaxed all but the semiconductor's middle in r²SCAN (PAW, 480 eV). A barrier joins r²SCAN's Fermi level to the bulk's HSE06 band edges through the electrostatic potential in that middle, with spin–orbit coupling in the valence edge. It is the named face's, and the interface energy is the mean of that face's and the opposite one's. The interface energy is against the bulk semiconductor and the strained contact, whose strain energy is the learned potential's, at the chemical potentials given, which are in the middle of any range that is left free, and against the pure element for any added atoms. That with no reservoir has each cell at the potentials that favour it least, of those that the two crystals allow. A relaxation has settled once its forces are under 0.12 eV/Å and the next step promises under 0.03 eV, or once they are under 0.35 eV/Å and two steps have gained under 0.03 eV.", "check_against_measurements": {"summary": "This method failed its comparison with measurements on such contacts. Against published electron barriers of 28 contacts on ZnO and β-Ga₂O₃, it was 0.57 eV off (root mean square), and 0.28 eV too low on average. The difference between two contacts was 0.75 eV off, which is worse than the 0.25 eV of predicting none, as it makes barriers vary with the metal far more than measured ones do. Compounds and interface energies are unchecked. That comparison came before the search was made to favour stoichiometric faces, and a rerun of most of its cases was still worse than predicting none. The calculated gaps of ZnO and β-Ga₂O₃ are only 2.50 and 4.19 eV, against a measured 3.35 (as quoted in Allen's thesis, University of Canterbury, 2008) and 4.88 (as quoted by Mock et al., Physical Review B 96, 245205, 2017), so hole barriers are probably too low. So these values are this method's, and aren't known to be a real contact's.", "properties": {}}, "notes": ["on this polar face the barrier is rough, as the potential's slope in the semiconductor's middle is followed in a straight line to the face", "every interface is clean and at 0 K; the search lets the outer 3 to 4 Å of each crystal mix, which for a reactive metal can take up most or all of the contact, as that may be only 11 Å thick", "the search is short and can miss the lowest arrangement, and the barriers have no image lowering or band bending", "the k-mesh is shifted to leave out the zone's centre, so states at a band's very edge aren't sampled; a negative barrier means that the Fermi level lies in the band, and its size is rough", "VASP supplied the band edges' small steps from the k-mesh to the true extrema, and the spin–orbit shift", "in choosing the cells, any more or less O than a stoichiometric face has was priced at whichever end of the semiconductor's range of chemical potentials favours it least", "the search could add or remove outer atoms, so the element that meets the contact needn't be the one that usually ends this face"], "caution": "Some of these results are doubtful; see the notes after them.", "electron_barrier_eV": -0.14, "hole_barrier_eV": 2.64, "hse06_band_gap_eV": 2.5, "interface_energy_J_per_m2": -6.43, "interface_energy_with_no_reservoir_J_per_m2": -3.62, "values_are": "means over the cells", "cells_without_a_result": 0, "barrier_standard_error_eV": 0.27, "barrier_standard_error_is": "from the 0.27 eV by which such a contact's cells usually scatter", "chemical_potentials_against_the_elements_eV": {"Zn": -1.64, "O": -1.64, "Ca": -0.55, "Al": -0.27}, "cells": [{"contact_face": "(111)", "contact_strains_percent": [-0.6, -0.6], "area_angstrom2": 27.3, "formula": "Al13Ca9O29Zn24", "electron_barrier_eV": -0.14, "hole_barrier_eV": 2.64, "interface_energy_J_per_m2": -6.43, "rough_electron_barrier_at_the_opposite_face_eV": 0.1, "depth_of_the_deepest_atom_whose_bonding_differs_from_the_bulks_angstrom": 5.1, "k_mesh": [6, 6, 1], "largest_force_eV_per_angstrom": 0.043, "relaxation_settled": true, "thickest_mixed_layer_angstrom": 3.2, "contact_atoms": 22, "contact_atoms_over_3.6_angstrom_from_the_semiconductors": 8, "structure_from_the_learned_potential": {"lattice_angstrom": [[0.0, 5.61, 0.0], [-4.858, -2.805, 0.0], [1.524, -0.764, 39.623]], "species": ["Al", "Al", "Al", "Ca", "O", "Al", "O", "O", "Ca", "O", "Ca", "Zn", "Zn", "Zn", "O", "O", "O", "Zn", "Zn", "Zn", "O", "O", "O", "Zn", "Zn", "Zn", "O", "O", "O", "Zn", "Zn", "Zn", "O", "O", "O", "Zn", "Zn", "Zn", "O", "O", "O", "Zn", "Zn", "Zn", "O", "O", "O", "Zn", "Zn", "Zn", "Zn", "Zn", "Zn", "O", "O", "Ca", "O", "Al", "O", "Ca", "O", "O", "Al", "O", "Al", "Al", "Ca", "Al", "Ca", "Al", "Al", "Al", "Ca", "Al", "Ca"], "cartesian_positions_angstrom": [[-4.177, -1.559, -17.1], [-4.121, 1.208, -17.092], [-1.728, -0.17, -16.684], [-1.877, 2.726, -15.075], [-1.539, -0.455, -14.87], [-0.43, 0.018, -13.503], [-3.583, 2.329, -13.476], [-0.588, 1.79, -13.412], [-3.434, -0.021, -13.32], [-1.491, -0.779, -12.307], [-1.904, 2.734, -11.8], [-1.534, -0.061, -10.255], [-4.419, -1.249, -10.025], [-3.828, 1.387, -9.954], [-1.612, -0.916, -8.29], [-3.28, 1.844, -8.095], [-4.812, -0.937, -8.087], [-1.625, 2.823, -7.61], [-0.042, -0.016, -7.456], [-3.174, -0.032, -7.441], [-3.228, -0.004, -5.5], [-0.008, -0.001, -5.511], [-1.622, 2.811, -5.61], [-0.021, 1.882, -4.905], [-1.616, 4.646, -4.885], [-3.222, 1.882, -4.904], [0.0, 1.87, -2.929], [-1.619, 4.675, -2.929], [-3.239, 1.87, -2.929], [-3.239, 0.0, -2.296], [0.0, 0.0, -2.296], [-1.619, 2.805, -2.296], [-3.239, 0.0, -0.316], [0.0, 0.0, -0.316], [-1.619, 2.805, -0.316], [0.0, 1.87, 0.316], [-1.619, 4.675, 0.316], [-3.239, 1.87, 0.316], [0.0, 1.87, 2.296], [-1.619, 4.675, 2.296], [-3.239, 1.87, 2.296], [-3.239, 0.0, 2.929], [0.0, 0.0, 2.929], [-1.619, 2.805, 2.929], [-3.232, 0.008, 4.995], [-0.022, -0.012, 4.9], [-1.633, 2.8, 4.894], [-0.028, 1.853, 5.539], [-1.594, 4.621, 5.632], [-3.276, 1.926, 5.632], [-2.922, 0.177, 7.537], [-0.235, 5.293, 7.789], [-2.073, 2.812, 7.72], [-5.021, -1.021, 7.548], [-1.986, 2.875, 9.78], [-4.807, -0.757, 9.753], [-4.824, 2.623, 9.919], [-3.31, 2.144, 10.634], [-3.48, 0.48, 11.194], [-1.664, 4.709, 11.181], [-2.973, 2.988, 12.226], [-0.429, 1.752, 12.475], [-4.128, 0.362, 13.009], [-0.436, 4.556, 13.066], [-4.351, -2.355, 13.433], [-1.959, 1.934, 13.494], [-1.887, 4.675, 15.029], [-0.255, 1.847, 15.685], [-3.468, 1.85, 16.252], [-3.492, -0.938, 17.993], [-1.062, 3.28, 18.018], [-1.056, 0.468, 17.969], [-3.492, 1.855, 19.722], [-1.896, 4.66, 20.291], [-0.233, 1.861, 20.969]]}, "structure_relaxed_in_r2scan": {"lattice_angstrom": [[0.0, 5.61, 0.0], [-4.858, -2.805, 0.0], [1.546, -0.786, 39.714]], "species": ["Al", "Al", "Al", "Ca", "O", "Al", "O", "O", "Ca", "O", "Ca", "Zn", "Zn", "Zn", "O", "O", "O", "Zn", "Zn", "Zn", "O", "O", "O", "Zn", "Zn", "Zn", "O", "O", "O", "Zn", "Zn", "Zn", "O", "O", "O", "Zn", "Zn", "Zn", "O", "O", "O", "Zn", "Zn", "Zn", "O", "O", "O", "Zn", "Zn", "Zn", "Zn", "Zn", "Zn", "O", "O", "Ca", "O", "Al", "O", "Ca", "O", "O", "Al", "O", "Al", "Al", "Ca", "Al", "Ca", "Al", "Al", "Al", "Ca", "Al", "Ca"], "cartesian_positions_angstrom": [[-4.2, -1.556, -17.212], [-4.126, 1.216, -17.208], [-1.743, -0.164, -16.696], [-1.915, 2.728, -15.113], [-1.564, -0.491, -14.893], [-0.453, 0.023, -13.534], [-3.606, 2.332, -13.535], [-0.604, 1.798, -13.484], [-3.448, -0.017, -13.353], [-1.508, -0.74, -12.314], [-1.92, 2.749, -11.858], [-1.533, -0.045, -10.257], [-4.43, -1.229, -9.992], [-3.749, 1.415, -9.919], [-1.602, -0.917, -8.271], [-3.274, 1.832, -8.036], [-4.803, -0.95, -8.048], [-1.613, 2.82, -7.626], [-0.038, -0.024, -7.449], [-3.165, -0.047, -7.43], [-3.222, -0.01, -5.481], [-0.006, -0.006, -5.493], [-1.616, 2.809, -5.603], [-0.018, 1.88, -4.912], [-1.611, 4.641, -4.888], [-3.216, 1.88, -4.914], [0.0, 1.87, -2.929], [-1.619, 4.675, -2.929], [-3.239, 1.87, -2.929], [-3.239, 0.0, -2.296], [0.0, 0.0, -2.296], [-1.619, 2.805, -2.296], [-3.239, 0.0, -0.316], [0.0, 0.0, -0.316], [-1.619, 2.805, -0.316], [0.0, 1.87, 0.316], [-1.619, 4.675, 0.316], [-3.239, 1.87, 0.316], [0.0, 1.87, 2.296], [-1.619, 4.675, 2.296], [-3.239, 1.87, 2.296], [-3.239, 0.0, 2.929], [0.0, 0.0, 2.929], [-1.619, 2.805, 2.929], [-3.202, 0.009, 4.994], [0.001, -0.014, 4.892], [-1.601, 2.797, 4.878], [0.002, 1.853, 5.526], [-1.578, 4.621, 5.655], [-3.249, 1.92, 5.646], [-3.017, 0.161, 7.738], [-0.356, 5.353, 7.799], [-2.028, 2.716, 7.695], [-4.967, -0.993, 7.557], [-1.997, 2.87, 9.73], [-4.824, -0.782, 9.815], [-4.828, 2.577, 9.852], [-3.313, 2.098, 10.568], [-3.506, 0.484, 11.264], [-1.706, 4.714, 11.088], [-3.03, 2.992, 12.167], [-0.507, 1.756, 12.416], [-4.214, 0.37, 12.999], [-0.501, 4.57, 13.035], [-4.41, -2.34, 13.368], [-2.017, 1.97, 13.464], [-1.904, 4.707, 15.024], [-0.237, 1.866, 15.653], [-3.466, 1.857, 16.213], [-3.484, -0.929, 17.957], [-1.059, 3.289, 17.976], [-1.057, 0.47, 17.934], [-3.505, 1.854, 19.681], [-1.893, 4.643, 20.27], [-0.23, 1.873, 20.967]]}}], "notes_on_the_results": {"notes": ["in cell 1 one or more of the contact's atoms have at least four O neighbours, as in their oxide, which the mixed layer's thickness can miss; the barrier is that of this reacted interface", "in cell 1 the two interfaces together hold much more O than the semiconductor's formula gives, as the search could add and remove atoms; a real contact with less O to draw on could have another barrier", "at electron barriers under 0.37 eV the Fermi level is inside r²SCAN's own conduction band, whose electrons may hold the barrier up", "in its cell the two crystals have mixed, so the interface isn't abrupt: the barrier there is that of the mixed layer found, and not of the contact's own crystal and face, and the interface energy includes the heat of that reaction, as far as this thin cell and short search let it go", "the search could add or remove atoms at the chemical potentials given, as if from a reservoir, and the interface energy includes what that gained; had the two crystals been their only source, with pure elements left over, the same cells would give −3.62 J/m², or less if those elements reacted in turn"]}, "run_times": ["structure search with the learned potential PET-MAD (75 atoms): 400 s on 16 vCPUs (Intel Xeon).", "r²SCAN relaxation in our DFT code (75 atoms): 244 s on 16 vCPUs (Intel Xeon).", "r²SCAN single point in our DFT code (75 atoms): 204 s on 16 vCPUs (Intel Xeon)."]}